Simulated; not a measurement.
{"formula": "KHI", "space_group": "R3m", "property": "spin–orbit splittings at the band edges", "method": {"name": "r²SCAN with spin–orbit coupling", "program": "dft", "known_error": "In our tests on 11 semiconductors with no atom heavier than tellurium, r²SCAN's split-off energies were typically 5% under the measured ones (in Carrier and Wei, arXiv:cond-mat/0403409), while its gaps are usually too narrow, and its spin splittings have had only one test against measurement (Sakano et al., arXiv:1205.3005)."}, "notes": ["The bands, and so the gap, were made self-consistent with spin–orbit coupling, with no atom moved.", "Coordinates of k are in the reciprocal axes of the conventional cell.", "The remaining notes are on the crystal's structure and ground state.", "The gap in r²SCAN+rVV10 is typically 20 to 30% too narrow, by our tests.", "With spin–orbit coupling a gap in r²SCAN+rVV10 is usually too narrow, so it needn't be nearer the real one than the gap without."], "values": {"r²SCAN_gap_without_the_coupling_eV": 5.07, "r²SCAN_gap_with_the_coupling_eV": 4.75, "valence_top_at": "zone-boundary point k = (0, 0, 1.5)", "conduction_bottom_at": "zone-boundary point k = (0, 0, 1.5)", "valence_spin_splitting_meV": 0, "valence_spin_splitting_coefficient_α_eV_Å": "under 0.05", "conduction_spin_splitting_meV": 0, "conduction_spin_splitting_coefficient_α_eV_Å": "under 0.05"}, "structure": {"cell": {"a": 4.875, "c": 25.907}, "sites": [["K", "3a", 0, 0, 0], ["K", "3a", 0, 0, 0.1683], ["H", "3a", 0, 0, 0.3214], ["H", "3a", 0, 0, 0.3503], ["I", "3a", 0, 0, 0.5817], ["I", "3a", 0, 0, 0.754]], "relaxed_in": "r²SCAN+rVV10", "starting_structure": "a calculated one from the Alexandria database"}, "ground_state": {"method": "r²SCAN+rVV10", "program": "dft", "energy_above_hull_meV_per_atom": 7, "magnetic_order": "none"}, "notes_on_the_results": {"notes": ["Without the coupling, neither edge is a threefold level that lies clear of the other bands, so no split-off energy is given.", "Spins at the valence edge: the band's two branches lie within 1 meV of each other. Near the zone-boundary point k = (0, 0, 1.5) they have no splitting that is linear in k, or one with a coefficient under 0.05 eV Å.", "Spins at the conduction edge: the band's two branches lie within 1 meV of each other. Near the zone-boundary point k = (0, 0, 1.5) they have no splitting that is linear in k, or one with a coefficient under 0.05 eV Å. The fit gives about 0.005, which is too small to be resolved here."]}, "run_times": {"this_property": ["r²SCAN single point, 2 runs (6 atoms): 6 s (50 k-points) and 9 s (256 k-points) on 4 vCPUs (Intel Xeon).", "r²SCAN single point with band energies, 2 runs (6 atoms, 50 k-points): 7 s (bands at 14 k-points) and 17 s (bands at 56 k-points) on 4 vCPUs (Intel Xeon).", "r²SCAN+SOC single point with band energies (6 atoms, 50 k-points, with a search for the band edges over many further k-points): 26 s on 16 vCPUs (Intel Xeon).", "Together these used 9.5 vCPU-minutes."]}}